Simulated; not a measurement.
{"material": "amorphous SiO₂/largely crystalline HfO₂ with an oxide layer of 75% Ti and 25% Dy", "family": "dipole layers between amorphous silica and largely crystalline hafnia", "design": {"dopant": "Dy", "codopant": "Ti", "share": 75}, "added_cations_1e14_per_cm2": {"Dy": 1.81, "Ti": 5.44}, "method": "Learned potentials made this structure. NEP89 quenched the two films, and PET-MAD relaxed them, and then, with every mass set to 25 u, melted the middle of the stack at 5000 K, held it at 3200 K for 4.5 ps, cooled it to 1400 K in 9 ps and then to 100 K, and relaxed it. r²SCAN in our DFT code at 500 eV (PAW, Γ point, dipole correction) then relaxed it for up to 12 steps, towards 0.12 eV/Å. Atoms tagged 0 stayed where the potentials put them, and those tagged 2 moved as one body. The undoped stacks' and crystalline oxides' values were calculated beforehand in our DFT code, with the same PAW files. A threshold shift is the vacuum step of a blank, which is the same stack with a layer of HfO₂, less this stack's. The learned potential is poor for open 4f shells, so it melted Y in place of Dy, and only the DFT relaxation tells the two apart. There Dy is trivalent, with its 4f electrons held in the core, so their levels are left out of the gap.", "check_against_measurements": "This method missed its check: for six elements, differences between mean shifts were 0.32 V off, where 0.25 was allowed and predicting no change gives 0.44. That supports a large change's direction, and not its size. The other quantities are unchecked. Measured with Dy alone, in other stacks: about −0.25 V from a 1 nm cap, of which an unknown share reached the interface (Van Elshocht et al., Journal of Vacuum Science and Technology B 27, 209, 2009). Measured with Ti alone, in other stacks: about +0.25 V for 1 nm of its oxide (Maeng et al., Applied Physics Letters 96, 082905, 2010).", "limits": "There is no silicon channel, gate metal or fixed charge, and the layer was put at the interface by hand. The potentials have no explicit long-range electrostatics. PET-MAD's energies favour large dipoles more than r²SCAN's do, so it probably exaggerates differences between layers. The slab's free faces can set its gap. The melt's height is fixed by an assumed volume for each oxide, which the added thickness mostly repeats.", "note": "This is one small glass. Its step scatters from glass to glass by 0.6 to 1.2 V, depending on the layer, so only the mean of many is a prediction. A state's shares are as our DFT code divides it among the atoms, and another division would give other shares.", "caution": "Some of these results are doubtful; see the notes after them.", "zero_of_the_shifts": "The blank only adds HfO₂ to HfO₂, which should shift nothing, yet its vacuum step lies 0.26 ± 0.05 V from that of the stack with no layer, for an unknown cause. So the zero of these shifts is unsure by about that much, and those from the blank were mostly more negative than the measured ones. This layer's mean shift is negative from the blank and positive from the stack with no layer, so the calculation doesn't show which way it moves a threshold.", "threshold_shift_of_all_cells_V": {"mean": -0.011, "standard_error": 0.064, "cells": 127, "mean_from_the_stack_with_no_layer": 0.257}, "r2SCAN": {"vacuum_step_hafnia_less_silica_eV": -0.269, "slab_gap_eV": 2.774, "highest_filled_state_shares": {"Si": 0.0, "O": 0.95, "Hf": 0.05, "Dy": 0.0, "Ti": 0.0}, "lowest_empty_state_shares": {"Si": 0.01, "O": 0.24, "Hf": 0.04, "Dy": 0.0, "Ti": 0.7}, "threshold_shift_V": -0.972, "largest_force_left_eV_per_angstrom": 0.114, "dopants": {"Dy": {"effective_coordination_number": 6.15, "oxygen_bond_angstrom": 2.315, "share_of_its_oxygens_on_Si": 0.46, "share_of_its_oxygens_on_Hf": 0.77}, "Ti": {"effective_coordination_number": 4.0, "oxygen_bond_angstrom": 1.831, "share_of_its_oxygens_on_Si": 0.39, "share_of_its_oxygens_on_Hf": 0.61}}, "Si_O_Si_bridges": 41, "oxygens_on_one_Si": 14, "O_O_bonds": 0}, "structure_from_the_learned_potentials": {"cell_angstrom": [10.5, 10.5, 29.0], "elements": "Si Si O O O O Si Si O Si Si Si O O Si O O O O O Si Si Si O Si Si O O Si Si O Si O O O O O Si Si O O O O O O O O O O O Si O Si O O O Si O O O Si O O O O O O O O Si Si O O O O O Hf Hf Hf O O O Hf O O O O O Hf O Hf O Hf O O O O Hf O O Hf O Hf Hf Hf O O Hf Hf O Hf O O O O O Hf O O O O O Hf Hf Hf O Hf O Hf O O O O O O Hf O O O O O Hf O Hf Dy O O O Ti Ti Ti O O O O Ti Ti O O O O O Dy O O Ti O", "tags": "11101110100010000010101010011111000100001110011001001010010111100110010111211111121212222121212112221222111211222212111221212112221111222222112111111111111111111111111", "positions_angstrom": [[2.031, 8.506, 11.01], [8.153, 1.09, 9.207], [1.807, 5.658, 9.507], [2.651, 1.291, 7.221], [2.212, 7.485, 15.204], [6.011, 0.907, 15.193], [4.431, 7.719, 12.419], [8.625, 1.405, 6.111], [5.715, 4.172, 10.527], [2.862, 2.906, 7.151], [1.826, 6.92, 8.504], [10.411, 3.842, 6.062], [4.672, 5.543, 15.124], [6.499, 3.457, 7.385], [7.624, 4.631, 7.429], [4.256, 3.054, 6.23], [7.015, 5.874, 6.605], [8.949, 10.359, 5.689], [7.594, 6.617, 12.456], [7.37, 8.236, 5.563], [7.407, 1.736, 15.185], [3.783, 0.12, 7.258], [2.013, 4.094, 9.687], [3.461, 9.398, 6.227], [7.362, 7.983, 11.712], [7.291, 8.768, 8.769], [8.755, 1.414, 7.754], [0.078, 2.946, 15.458], [7.958, 3.892, 13.25], [7.297, 3.928, 10.202], [5.769, 8.423, 11.772], [10.076, 8.74, 12.977], [2.096, 7.242, 5.358], [6.136, 8.044, 7.879], [7.091, 1.838, 5.625], [9.121, 4.563, 14.147], [9.135, 4.276, 6.974], [0.604, 6.722, 5.845], [6.324, 7.329, 6.416], [3.176, 3.6, 8.61], [3.059, 7.391, 11.559], [0.645, 8.785, 11.785], [7.348, 2.358, 9.78], [7.843, 4.937, 8.992], [9.776, 2.42, 5.479], [7.688, 8.025, 10.128], [1.596, 8.198, 9.473], [1.421, 3.504, 6.644], [3.222, 7.095, 7.681], [8.097, 3.982, 11.64], [3.409, 7.758, 6.203], [8.639, 8.682, 7.81], [5.11, 4.937, 13.658], [4.869, 7.239, 5.694], [3.001, 9.795, 11.213], [10.0, 7.893, 5.58], [8.78, 8.806, 6.162], [4.241, 1.503, 10.559], [7.026, 10.352, 9.017], [4.824, 6.156, 12.688], [0.408, 1.815, 10.489], [2.747, 3.859, 11.113], [0.61, 3.26, 9.695], [5.224, 0.85, 7.034], [3.758, 9.966, 8.719], [1.695, 0.983, 9.913], [2.203, 2.106, 14.536], [0.204, 5.249, 5.225], [0.657, 6.54, 7.463], [3.206, 0.362, 10.035], [5.748, 2.313, 6.513], [9.52, 1.007, 10.138], [0.117, 9.926, 17.41], [3.786, 1.957, 19.77], [7.922, 2.41, 23.77], [6.459, 0.795, 17.992], [7.725, 6.554, 18.333], [4.494, 3.904, 19.76], [4.976, 7.645, 19.514], [6.202, 2.52, 20.099], [6.399, 8.112, 17.953], [2.672, 5.915, 23.764], [2.187, 5.856, 18.443], [10.364, 2.413, 23.713], [9.261, 7.612, 18.837], [7.924, 5.909, 23.765], [2.665, 9.414, 23.767], [10.317, 7.666, 21.756], [9.068, 7.662, 23.343], [3.088, 3.952, 18.289], [6.481, 9.41, 22.242], [1.14, 2.365, 20.064], [9.069, 0.659, 23.345], [8.541, 4.579, 18.518], [7.595, 4.157, 21.953], [4.507, 9.519, 16.413], [7.672, 2.907, 16.314], [3.816, 0.661, 23.343], [5.068, 0.66, 21.758], [7.597, 0.658, 21.957], [6.612, 9.516, 16.448], [5.068, 7.659, 21.756], [3.816, 7.663, 23.34], [3.818, 4.162, 23.344], [2.207, 0.769, 19.289], [6.178, 9.283, 20.191], [3.713, 5.932, 19.866], [1.232, 5.915, 22.237], [7.317, 2.67, 18.403], [0.917, 5.508, 19.936], [6.482, 5.909, 22.242], [7.596, 7.661, 21.955], [5.068, 4.16, 21.76], [10.319, 0.661, 21.757], [1.093, 9.688, 20.025], [10.364, 5.914, 23.71], [1.869, 3.071, 16.543], [6.232, 8.028, 15.171], [3.764, 9.816, 19.278], [2.346, 7.665, 21.948], [2.347, 0.664, 21.951], [1.622, 7.721, 18.151], [6.481, 2.407, 22.243], [9.307, 4.374, 16.404], [1.229, 9.414, 22.237], [2.342, 1.247, 17.324], [5.317, 0.495, 19.669], [10.36, 9.414, 23.712], [1.232, 2.413, 22.24], [2.67, 2.414, 23.768], [2.354, 5.075, 16.35], [7.736, 5.77, 16.477], [0.411, 3.904, 17.752], [6.408, 6.247, 19.902], [5.106, 9.41, 23.71], [9.069, 4.158, 23.34], [5.112, 2.41, 23.716], [5.114, 5.914, 23.716], [7.917, 9.41, 23.775], [2.346, 4.163, 21.953], [4.158, 6.655, 17.498], [10.211, 3.754, 19.668], [10.318, 4.159, 21.754], [4.2, 7.696, 15.592], [8.074, 6.783, 14.551], [6.686, 4.676, 13.906], [1.453, 4.723, 13.706], [10.221, 7.289, 13.729], [4.331, 4.631, 16.772], [9.73, 9.836, 15.837], [1.052, 6.258, 14.748], [10.339, 6.031, 16.065], [4.076, 2.996, 16.087], [0.443, 2.157, 12.096], [10.436, 9.834, 14.147], [4.389, 3.187, 11.269], [0.877, 3.028, 13.693], [4.045, 8.549, 13.737], [5.661, 4.151, 18.109], [8.563, 8.532, 16.073], [4.572, 3.51, 13.087], [8.319, 0.516, 15.79], [3.842, 0.876, 15.43], [7.792, 2.316, 13.724], [8.945, 2.214, 19.288], [0.259, 8.651, 18.75], [8.513, 8.968, 12.493]]}, "structure_after_r2SCAN": {"cell_angstrom": [10.5, 10.5, 29.0], "elements": "Si Si O O O O Si Si O Si Si Si O O Si O O O O O Si Si Si O Si Si O O Si Si O Si O O O O O Si Si O O O O O O O O O O O Si O Si O O O Si O O O Si O O O O O O O O Si Si O O O O O Hf Hf Hf O O O Hf O O O O O Hf O Hf O Hf O O O O Hf O O Hf O Hf Hf Hf O O Hf Hf O Hf O O O O O Hf O O O O O Hf Hf Hf O Hf O Hf O O O O O O Hf O O O O O Hf O Hf Dy O O O Ti Ti Ti O O O O Ti Ti O O O O O Dy O O Ti O", "tags": "11101110100010000010101010011111000100001110011001001010010111100110010111211111121212222121212112221222111211222212111221212112221111222222112111111111111111111111111", "positions_angstrom": [[2.226, 8.344, 11.048], [8.098, 1.088, 9.173], [1.766, 5.629, 9.477], [2.651, 1.291, 7.221], [2.463, 6.696, 14.986], [6.006, 0.125, 14.982], [4.592, 7.594, 12.576], [8.625, 1.405, 6.111], [5.75, 4.204, 10.566], [2.862, 2.906, 7.151], [1.826, 6.92, 8.504], [10.411, 3.842, 6.062], [4.887, 4.82, 15.225], [6.499, 3.457, 7.385], [7.624, 4.631, 7.429], [4.256, 3.054, 6.23], [7.015, 5.874, 6.605], [8.949, 10.359, 5.689], [7.712, 6.243, 12.242], [7.37, 8.236, 5.563], [7.346, 1.033, 14.956], [3.783, 0.12, 7.258], [1.993, 4.072, 9.687], [3.461, 9.398, 6.227], [7.53, 7.719, 11.732], [7.291, 8.768, 8.769], [8.755, 1.414, 7.754], [-0.001, 2.103, 15.356], [7.98, 3.31, 13.099], [7.298, 3.877, 10.172], [5.988, 8.228, 12.044], [10.298, 8.158, 13.084], [2.096, 7.242, 5.358], [6.136, 8.044, 7.879], [7.091, 1.838, 5.625], [9.204, 3.805, 14.009], [9.135, 4.276, 6.974], [0.604, 6.722, 5.845], [6.324, 7.329, 6.416], [3.176, 3.6, 8.61], [3.43, 7.339, 11.439], [0.9, 8.296, 11.938], [7.213, 2.336, 9.641], [7.843, 4.937, 8.992], [9.776, 2.42, 5.479], [7.674, 8.038, 10.144], [1.687, 8.164, 9.518], [1.421, 3.504, 6.644], [3.222, 7.095, 7.681], [8.191, 3.609, 11.526], [3.409, 7.758, 6.203], [8.639, 8.682, 7.81], [5.225, 4.596, 13.651], [4.869, 7.239, 5.694], [2.954, 9.781, 11.247], [10.0, 7.893, 5.58], [8.78, 8.806, 6.162], [4.157, 1.465, 10.491], [7.026, 10.352, 9.017], [4.791, 6.031, 13.08], [0.381, 1.677, 10.367], [2.756, 3.881, 11.094], [0.627, 3.174, 9.692], [5.224, 0.85, 7.034], [3.758, 9.966, 8.719], [1.626, 0.834, 9.751], [2.156, 1.456, 14.339], [0.204, 5.249, 5.225], [0.657, 6.54, 7.463], [3.139, 0.294, 10.015], [5.748, 2.313, 6.513], [9.446, 0.962, 10.081], [0.103, 9.264, 17.53], [3.65, 0.943, 19.468], [7.812, 1.381, 23.539], [6.478, -0.12, 17.809], [7.605, 5.668, 18.172], [4.35, 2.899, 19.556], [4.835, 6.686, 19.303], [6.082, 1.527, 19.866], [6.296, 7.173, 17.658], [2.562, 4.885, 23.533], [2.072, 4.925, 18.239], [10.253, 1.384, 23.482], [9.033, 6.798, 18.776], [7.814, 4.879, 23.534], [2.555, 8.384, 23.537], [10.207, 6.636, 21.525], [8.958, 6.633, 23.112], [3.005, 3.007, 18.027], [6.371, 8.38, 22.012], [1.038, 1.345, 19.79], [8.959, -0.37, 23.114], [8.49, 3.698, 18.314], [7.484, 3.127, 21.722], [4.577, 8.795, 16.378], [7.566, 2.172, 16.12], [3.705, -0.368, 23.112], [4.958, -0.369, 21.527], [7.487, -0.372, 21.726], [6.648, 8.804, 16.316], [4.958, 6.63, 21.525], [3.706, 6.634, 23.109], [3.708, 3.133, 23.114], [2.058, -0.277, 18.97], [6.061, 8.3, 19.946], [3.594, 4.902, 19.662], [1.122, 4.886, 22.006], [7.236, 1.788, 18.207], [0.848, 4.559, 19.775], [6.372, 4.88, 22.011], [7.486, 6.632, 21.724], [4.958, 3.131, 21.529], [10.209, -0.368, 21.526], [1.083, 8.618, 19.866], [10.254, 4.885, 23.479], [1.847, 2.139, 16.361], [6.298, 7.359, 14.961], [3.646, 8.825, 19.041], [2.236, 6.636, 21.718], [2.237, -0.365, 21.72], [1.285, 6.714, 17.855], [6.371, 1.378, 22.012], [9.295, 3.608, 16.267], [1.119, 8.385, 22.007], [2.294, 0.3, 17.01], [5.201, -0.485, 19.437], [10.25, 8.385, 23.481], [1.122, 1.384, 22.009], [2.56, 1.384, 23.538], [2.372, 4.208, 16.103], [7.792, 5.037, 16.264], [0.434, 3.127, 17.574], [6.283, 5.282, 19.676], [4.996, 8.38, 23.48], [8.959, 3.129, 23.109], [5.002, 1.38, 23.486], [5.004, 4.884, 23.485], [7.807, 8.381, 23.545], [2.236, 3.134, 21.722], [3.946, 5.989, 17.452], [10.172, 2.798, 19.447], [10.208, 3.13, 21.524], [4.327, 6.932, 15.633], [8.205, 6.177, 14.423], [6.807, 4.298, 13.668], [1.441, 4.097, 13.556], [10.351, 6.657, 13.708], [4.283, 3.636, 16.573], [9.783, 9.259, 15.887], [1.181, 5.503, 14.711], [10.383, 5.237, 15.936], [4.092, 2.084, 15.835], [0.437, 1.774, 11.977], [10.692, 9.167, 14.32], [4.379, 3.146, 11.155], [0.79, 2.435, 13.632], [4.022, 8.47, 13.81], [5.566, 3.24, 17.945], [8.655, 7.901, 16.019], [4.578, 3.286, 12.963], [8.365, -0.126, 15.525], [3.801, -0.129, 15.034], [7.619, 1.752, 13.509], [8.873, 1.298, 19.031], [0.087, 7.718, 18.636], [8.766, 8.516, 12.581]]}, "notes_on_the_results": {"known_limit": "Where our DFT code holds a lanthanide's 4f shell in the core, it uses pslibrary's PAW files with an added f projector. That projector was set by agreement with VASP, so a repeat in VASP isn't wholly independent. "}, "run_times": ["melt and quench of 2 cells with the learned potential PET-MAD, 64 runs (167 atoms): 2,048 to 5,146 s each on 4 vCPUs (AMD EPYC, Intel Xeon).", "r²SCAN relaxation in our DFT code, 127 runs (167 atoms): 100 to 1,174 s each on 16 vCPUs (AMD EPYC, Intel Xeon).", "HSE06 single point in our DFT code, 4 runs (167 atoms): 507 to 1,115 s each on 16 vCPUs (AMD EPYC, Intel Xeon)."]}